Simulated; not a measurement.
{"property": "capture of carriers at a defect's level", "host": "wurtzite GaN", "formula": "GaN", "space_group": "P6_3mc", "defect": "F on a site of N next to a vacancy of Ga", "symbol": "F_N–v_Ga", "level": "(+2/+1)", "series": ["Capture at the levels of F_N–v_Ga in wurtzite GaN", "Capture at the (+2/+1) level of F_N in wurtzite GaN, alone and with a neighbouring defect", "Capture at the (+2/+1) level of v_Ga in wurtzite GaN, alone and with a neighbouring defect"], "method": "Every value is calculated by DFT, and not measured, in our plane-wave PAW DFT code. Each is under its method's name: the screened hybrid HSE06; DD-r²SCAN, which is r²SCAN with a share of 1/ε∞ = 0.184 of unscreened exact exchange; the middle-range hybrid HISS; or plain r²SCAN, whose gap is too narrow. The cell has 156 sites, on r²SCAN's lattice, with one mean-value k-point and smooth cutoffs centred on 510 eV (HSE06 and HISS) and 570 eV (DD-r²SCAN and r²SCAN). Each charge's start came from a search of many sites, shapes and spins in r²SCAN and HSE06, on an earlier build. HSE06 relaxed those starts. To find two states that a downhill path joins, one charge's structure is then given the other charge and relaxed. Each method relaxed both states at those spins, and followed each along the line through the minima, with closed shells kept unpolarised. Lower electronic states were searched for at both minima's structures, and not at the other points. The points take a looser SCF tolerance than the default, which moved a test's energy by under 0.2 meV. Where the carrier leaves its orbital on the defect, the difference of the two curves is extended as a straight line. Levels have Kumagai and Oba's correction (Phys. Rev. B 89, 195205), and count from that method's own band edges. The ions beyond the cell are added, as a second vibration that a point charge displaces, to the relaxation energies, Huang–Rhys factors, light, barriers and cross-sections. Cross-sections follow Alkauskas, Yan and Van de Walle (Phys. Rev. B 90, 075202), on each method's anharmonic curves. All take HSE06's electron–phonon coupling with the bands within 26 meV of the edge, uncorrected for the cell's charge, and a point charge's Sommerfeld factor at HSE06's harmonic mean mass. That analysis is by our own code. There is no spin–orbit coupling, dispersion term, vibrational entropy or narrowing of the gap by vibrations.", "lab_check": {"result": "This kind missed most of the marks that were set before it was compared with measurements. Only its levels passed. The figures are HSE06's, mostly for Si, Ge and GaN, and no gate oxide or silicon nitride was checked.", "levels": "Passed in HSE06 and DD-r²SCAN, and missed in the other two. 55 of 57 were found, and missed by 0.13 eV on average (10% of the gap), and by up to 0.67. DD-r²SCAN's missed by 0.13, HISS's by 0.18 and r²SCAN's by 0.28. Differences within a host missed by 0.14 eV, which is 90% of their mean size, though those over 0.2 eV had the right sign in 93% of pairs. The only three in oxides (Ga₂O₃ and ZnO) were all about 0.4 eV too shallow (34 to 71% of their depth). HSE06's gaps of GaN and AlN are 8% too narrow, and the other hybrids' 5 to 16% too wide. Oxides' gaps may be further off.", "relaxation_energies": "Missed. 20 were too large by 0.17 eV on average (53% of the measured mean), as an offset and not a factor, and the other hybrids' were larger still. In GaN about 0.07 eV of that comes from how the measured ones are defined. Changes within a host were good to 28%, and those over 0.1 eV had the right sign in 96% of pairs. Ten phonon energies were 37% too low, largely as they leave out the ions beyond the cell.", "light": "Missed. All 16 energies were too low, by 0.45 eV on average (17%; DD-r²SCAN's missed by 12% and HISS's by 11%) and by up to 1.3 in ZnO, though changes over 0.2 eV within a host all had the right sign. Ten widths in GaN were within 11% on average, but their order was unreliable.", "cross_sections": "Missed badly. 30 of 44 got a value. The 16 that release under three times their relaxation energy were off by a median factor of 10, and by up to 10⁵. The other 14 were off by a median factor of about 6,000, and by up to 10¹⁰ or more, nearly all too low, as were all 7 at attractive centres.", "barriers": "Missed. The cross-sections' own had a value for only 11, which missed by 0.02 eV on average, or as much as their size. Of the 16 classical barriers on the curves, 8 were under 0.1 eV, and the rest were 0.12 to 2.3 eV. So a high barrier or a small cross-section here doesn't show that the real capture is slow."}, "known_error": "A random sample, of 69 levels of 25 defects, was repeated in HSE06 in a cell about twice as large, at one k-point. In gaps over 2 eV the levels moved by 0.3% of the gap on average, the relaxation energies by 1.5% of their mean and the barriers by 5% of theirs. In narrower gaps those were 1.3%, 7% and 27%, the last mostly in a few cases. Cross-sections typically moved under twofold, but at worst by over 10⁵ (in Ge). By the later, fuller set of those repeats, about one in nine distances between the minima, and one in seven Huang–Rhys factors, moved by 10% or more. Searching 26 crossings in all coordinates changed their barriers by about 20% of their mean, and lowered 5 by over 0.1 eV. In a small cell, VASP's HSE06 repeated 172 sums of the two relaxation energies to 0.3% of their mean in the wider gaps, and to 0.5% in the narrower. In one more it ended in another electronic state, and was 55% higher. A barrier that rests on an extended curve is rough. Searching 61 defects again, with three times the random moves, found a lower state at 7 of their 183 stable charges (4%).", "definitions": "Q is the mass-weighted distance along the straight line from the higher charge's minimum (x = 0) to the lower's (x = 1). A charge's relaxation energy is its energy at the other's structure above its own minimum. Its phonon energy is from the cell's curvature along Q about that minimum, and its Huang–Rhys factor counts the phonons in its relaxation. A barrier on the curves is the least classical energy at which the two states meet, with the carrier at its band's edge. Tunnelling or a crossing off the line can make a real activation energy far lower, and a repulsive centre's field adds to it. Marcus's is (released − λ)²/4λ, for the mean relaxation energy λ, where the two are within twofold. A capture is inverted if it releases more than the final charge's relaxation energy. Light's energies are vertical ones, between the level and that band's edge. They're given where they lie in the gap and both charges keep the carrier on the defect, and don't show that it glows. A width is at half height, for a Gaussian. It takes one vibration along the line for all those in the cell, and so is narrower than they would give wherever soft and stiff ones both take part. A cross-section is for direct capture by many phonons alone, into one final structure, and is the coefficient over √(3kT/m), with the density-of-states mass. It leaves out capture through excited or hydrogen-like states, other vibrations, Auger capture and light, so a real one can be far larger. The carrier is taken to be in its band, though many oxides trap holes by themselves. A host's atom between the sites, with an empty site beside it, has sometimes just swung aside by about 1 Å, with its bonds whole. A small v is a vacancy.", "notes_with_values_in_HSE06_unless_they_name_another_method": ["Some of these results are doubtful; see the notes after them."], "band_gap_eV": {"HSE06": 3.21, "DD-r²SCAN": 3.69, "HISS": 4.06, "r²SCAN": 2.36}, "level_above_valence_band_eV": {"HSE06": 0.49, "DD-r²SCAN": 0.8, "HISS": 1.0, "r²SCAN": -0.11}, "distance_between_the_minima_u½Å": {"HSE06": 1.92, "DD-r²SCAN": 1.94, "HISS": 1.96, "r²SCAN": 1.38}, "longest_move_of_an_atom_Å": {"HSE06": 0.2, "DD-r²SCAN": 0.19, "HISS": 0.17, "r²SCAN": 0.12}, "part_of_each_relaxation_energy_from_ions_beyond_the_cell_eV": 0.14, "states": [{"charge": 2, "net_spin_μB": 1, "structure_in_HSE06": "One F lies on a 4-fold site of N, with 3 Ga at 2.08 to 2.14 Å. A 4-fold site of Ga is empty, 2.16 Å from the F.", "relaxation_energy_eV": {"HSE06": 0.61, "DD-r²SCAN": 0.66, "HISS": 0.74, "r²SCAN": 0.35}, "phonon_energy_meV": {"HSE06": 33, "DD-r²SCAN": 34, "HISS": 36, "r²SCAN": 31}, "Huang_Rhys_factor": {"HSE06": 16.0, "DD-r²SCAN": 17.0, "HISS": 18.0, "r²SCAN": 8.3}}, {"charge": 1, "net_spin_μB": 2, "structure_in_HSE06": "One F lies on a 4-fold site of N, with 3 Ga at 2.08 to 2.10 Å. A 4-fold site of Ga is empty, 2.20 Å from the F.", "relaxation_energy_eV": {"HISS": 0.72, "r²SCAN": 0.35}, "phonon_energy_meV": {"HSE06": 31, "DD-r²SCAN": 33, "HISS": 37, "r²SCAN": 30}, "Huang_Rhys_factor": {"HSE06": 12.0, "DD-r²SCAN": 14.0, "HISS": 17.0, "r²SCAN": 8.4}}], "electron_capture": {"reaction": "F_N–v_Ga(+2) + e⁻ → F_N–v_Ga(+1)", "centre": "attractive", "energy_released_eV": {"HSE06": 2.72, "DD-r²SCAN": 2.89, "HISS": 3.06, "r²SCAN": 2.48}, "barrier_rests_on_an_extended_curve_in": "HSE06, DD-r²SCAN and HISS", "barrier_on_the_curves_eV": {"HSE06": "1.7 to over 2.5, by whether the extension is straight or follows the carrier's eigenvalue, whose 1.7 is usually the nearer", "DD-r²SCAN": "1.9 to over 2.5, by whether the extension is straight or follows the carrier's eigenvalue, whose 1.9 is usually the nearer", "r²SCAN": "over 2.5"}, "Marcus's_barrier_eV": {"HSE06": 2.2, "DD-r²SCAN": 2.19, "HISS": 1.86, "r²SCAN": "over 2.5"}, "emitted_light_eV": {"HSE06": 2.25, "DD-r²SCAN": 2.35, "HISS": 2.34, "r²SCAN": 2.13}, "its_width_at_0_K_eV": {"HISS": 0.41, "r²SCAN": 0.33}, "absorbed_light_that_frees_the_carrier_eV": {"DD-r²SCAN": 3.55, "HISS": 3.8}, "no_cross_section": "No usable electron–phonon coupling was obtained."}, "hole_capture": {"reaction": "F_N–v_Ga(+1) + h⁺ → F_N–v_Ga(+2)", "centre": "repulsive", "energy_released_eV": {"HSE06": 0.49, "DD-r²SCAN": 0.8, "HISS": 1.0, "r²SCAN": -0.11}, "barrier_rests_on_an_extended_curve_in": "DD-r²SCAN", "barrier_on_the_curves_eV": {"HSE06": 0.01, "DD-r²SCAN": 0.01, "HISS": 0.02}, "Marcus's_barrier_eV": {"HSE06": 0.0, "DD-r²SCAN": 0.02, "HISS": 0.02, "r²SCAN": 0.15}, "emitted_light_eV": {"DD-r²SCAN": 0.14, "HISS": 0.26}, "absorbed_light_that_frees_the_carrier_eV": {"HSE06": 0.96, "DD-r²SCAN": 1.34, "HISS": 1.72, "r²SCAN": 0.24}, "no_cross_section": "No usable electron–phonon coupling was obtained."}, "agreement_between_methods": {"the_level_lies": {"in the gap's lower half": "HSE06, DD-r²SCAN and HISS", "outside the gap": "r²SCAN"}, "the_lower_barrier_on_the_curves_is": {"the hole's": "HISS and r²SCAN"}, "the_electron's_capture_is": {"inverted": "HSE06, DD-r²SCAN, HISS and r²SCAN"}, "the_hole's_capture_is": {"not inverted": "HSE06 and r²SCAN", "inverted": "DD-r²SCAN and HISS"}, "range_of_λ_among_the_hybrids_as_percent_of_its_mean": 31}, "atoms_in_HSE06": {"orbital_that_takes_the_carrier": "By Löwdin's projections at x = 0.5 and one k-point, which can make like atoms differ, it has 77% on N3 (mostly p), and 4% on the half of the atoms that is furthest from the defect.", "bonds_and_near_distances_that_change_most_Å_from_+2_to_+1": ["N3–N1 3.584 → 3.416", "N3–N2 3.585 → 3.417", "N3–F1 3.555 → 3.442", "Ga5–N3 1.939 → 1.879", "N3–Ga6 1.939 → 1.880", "N3–Ga4 1.931 → 1.874", "Ga4–N4 1.942 → 1.978", "Ga3–F1 2.141 → 2.105", "Ga5–N6 1.949 → 1.985"], "shortest_distances_between_a_vacancy's_neighbours_Å": ["N–F 3.56 → 3.44 (3.18 in the perfect crystal)", "N–N 3.58 → 3.42 (3.18 in the perfect crystal)", "N–N 3.58 → 3.42 (3.18 in the perfect crystal)", "N–F 3.57 → 3.60 (3.18 in the perfect crystal)", "N–F 3.58 → 3.60 (3.18 in the perfect crystal)", "N–N 3.60 → 3.59 (3.18 in the perfect crystal)"], "columns": "atom | place at x = 0, in Å from the defect's middle | move to x = 1, in Å | moments at x = 0 and 1, in μB | Bader charges likewise", "nearest_atoms": ["F1 | -0.89 -0.51 -0.35 | -0.03 -0.02 -0.03 | 0.00 0.00 | -0.82 -0.82", "Ga1 | -0.72 -2.44 0.41 | 0.01 0.01 0.01 | 0.00 0.00 | 1.73 1.73", "Ga2 | -2.48 0.60 0.41 | 0.01 0.00 0.01 | 0.00 0.00 | 1.73 1.73", "Ga3 | -0.71 -0.41 -2.48 | 0.00 0.00 0.01 | 0.00 0.00 | 1.73 1.73", "N1 | 0.89 2.59 -0.36 | 0.00 -0.01 0.00 | 0.77 0.74 | -1.21 -1.23", "N2 | 2.69 -0.53 -0.36 | -0.01 0.00 0.00 | 0.77 0.74 | -1.21 -1.23", "N3 | 0.89 0.51 2.56 | 0.00 0.00 -0.20 | -0.75 0.11 | -1.22 -1.61", "Ga4 | -0.75 -0.43 2.96 | 0.09 0.05 -0.04 | -0.03 0.01 | 1.71 1.69", "Ga5 | 2.53 -0.43 2.96 | -0.09 0.05 -0.04 | -0.02 0.00 | 1.70 1.69", "Ga6 | 0.89 2.41 2.96 | 0.00 -0.10 -0.04 | -0.02 0.00 | 1.70 1.69", "N4 | -0.71 -0.41 4.90 | 0.00 0.00 -0.01 | -0.04 0.01 | -1.67 -1.68", "N5 | 0.88 2.35 4.91 | 0.00 0.01 0.00 | -0.04 0.00 | -1.67 -1.68", "N6 | 2.48 -0.41 4.91 | 0.00 0.00 0.00 | -0.04 0.00 | -1.67 -1.68"]}, "curves_in_HSE06": {"columns": "x | Q in u½Å | the cell's energy in eV above its own minimum, of F_N–v_Ga(+2) | of F_N–v_Ga(+1). Brackets mark a point that the curve leaves out, as one charge's electrons are changing their state there or before it, and a dash one that wasn't obtained.", "points": ["-2.32 | -4.44 | 2.592 | (3.423)", "-1.69 | -3.24 | 1.396 | (2.132)", "-1.11 | -2.12 | 0.600 | (1.236)", "-0.54 | -1.03 | 0.142 | (0.659)", "0.00 | 0.00 | 0.000 | (0.325)", "0.25 | 0.48 | 0.030 | 0.204", "0.50 | 0.96 | 0.120 | 0.098", "0.75 | 1.44 | 0.266 | 0.026", "1.00 | 1.92 | 0.468 | 0.000", "1.59 | 3.04 | (1.101) | 0.155", "2.15 | 4.12 | (1.618) | 0.606", "2.74 | 5.24 | – | 1.400", "3.36 | 6.44 | – | 2.598"]}, "host_crystal": {"primitive_cell_Å": ["3.1839 0.0000 0.0000", "-1.5920 2.7574 0.0000", "0.0000 0.0000 5.1846"], "supercell_matrix": [[3, -1, 1], [-2, -3, 2], [1, -2, -2]], "nearest_image_Å": 12.6, "means_over_directions_in_r²SCAN": {"optical_permittivity": 5.43, "static_permittivity": 9.95, "mean_longitudinal_optical_phonon_meV": 91}, "masses_of_one_band_and_valley_in_HSE06": {"electron": {"density_of_states": 0.2, "harmonic_mean": 0.2}, "hole": {"density_of_states": 1.4, "harmonic_mean": 0.51}}}, "notes_on_the_results": {"notes_with_values_in_HSE06_unless_they_name_another_method": ["In the search for starts F_N–v_Ga(+2) had another spin within 0.1 eV, so its spin is undecided.", "F_N–v_Ga(+2) has opposed moments, and may be a broken-symmetry stand-in for its true spin state.", "In the search for starts F_N–v_Ga(+1) had another spin within 0.1 eV, so its spin is undecided.", "In HSE06, DD-r²SCAN and HISS F_N–v_Ga(+1) changes its electronic state on the way to the conduction band, probably as its remaining hole hops to the carrier's atom. Its curve is extended from before that change.", "In r²SCAN the level lies outside the gap, so one of the two charges would give up its carrier to a band."]}, "run_times": ["HSE06 relaxation and search for lower electronic states in our DFT code, 3 runs (155 atoms): 30 to 35 s each on one H200.", "HSE06 in our DFT code: both charges' relaxations, the points of both curves, and the searches for lower electronic states (155 atoms): 243 s on one H200.", "HSE06 relaxation of the perfect supercell, and band edges in the primitive cell, in our DFT code (156 atoms): 16 s on one H200.", "HSE06 electron–phonon couplings with the band edges in our DFT code (155 atoms): 150 s on one H200.", "DD-r²SCAN in our DFT code: both charges' relaxations, the points of both curves, and the searches for lower electronic states (155 atoms): 322 s on one H200.", "DD-r²SCAN relaxation of the perfect supercell, and band edges in the primitive cell, in our DFT code (156 atoms): 23 s on one H200.", "HISS in our DFT code: both charges' relaxations, the points of both curves, and the searches for lower electronic states (155 atoms): 335 s on one H200.", "HISS relaxation of the perfect supercell, and band edges in the primitive cell, in our DFT code (156 atoms): 27 s on one H200.", "r²SCAN in our DFT code: both charges' relaxations, the points of both curves, and the searches for lower electronic states (155 atoms): 853 s on 32 vCPUs (AMD EPYC).", "r²SCAN relaxation of the perfect supercell, and band edges in the primitive cell, in our DFT code (156 atoms): 24 s on 32 vCPUs (AMD EPYC)."]}